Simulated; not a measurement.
{"formula": "Pb2AuBr6", "space_group": "P2_1/c", "property": "orbital make-up of the electronic states", "method": {"name": "r²SCAN+rVV10, with Löwdin's projections of the states", "program": "our DFT code", "known_error": "In our tests on 61 crystals, our DFT code and VASP agreed within 0.05 eV on a centre and 1 point on a share nine times in ten, but another choice of orbitals often changes a share by 10 to 60% of itself, and typically moves a centre by 0.1 eV, or by 0.3 for an early metal's d and 0.7 for a metal's p."}, "notes": ["Our DFT code projects the states on free atoms' orbitals, made orthogonal by Löwdin's method, and our own script averages over energy, so counts and shares are approximate.", "A shell's centre is the mean energy of the middle 80% of its filled states, over all its element's atoms, and its marks are the means around their 10% and 90% points. Its count includes its share of the bonds, so a formally empty shell has one too.", "Energies are from the valence-band top, and states are counted down to −12 eV, or −17 for Pb 6s, Pb 6p and Br 4p. A shell may have gaps between its marks, so its centre is a mean and needn't be a level. Weight in a distant band can pull a mark far out, and the centre too.", "The shares of the highest filled and the lowest empty state are means over any states that are degenerate with them. Those within 0.3 eV can differ, since a flatter band nearby can outweigh that state.", "The rest of the states lies in shells that aren't named, such as most elements' outer s, or in no orbital, as between the atoms. Most metals' empty p shells aren't projected on, so their neighbours' counts and shares take in part of that weight.", "These states are calculated without spin–orbit coupling, which would split Au 5d, Br 4p and Pb 6p.", "The remaining notes are on the crystal's structure and ground state.", "Without a U, the gap in r²SCAN+rVV10 of a compound with moments on an open d shell can be several times too narrow.", "r²SCAN+rVV10 can choose the wrong magnetic order, or give one to a crystal that really has none."], "caution": "The crystal's structure or ground state is in some doubt; see the notes after the results.", "values": {"filled_shells": {"Pb 6s": {"electrons_per_atom": 2.0, "centre_eV": -7.39, "lower_mark_eV": -8.4, "upper_mark_eV": -2.1}, "Pb 6p": {"electrons_per_atom": 1.4, "centre_eV": null, "lower_mark_eV": null, "upper_mark_eV": -1.9}, "Au 5d": {"electrons_per_atom": 9.5, "centre_eV": -3.57, "lower_mark_eV": -5.2, "upper_mark_eV": -1.4}, "Br 4p": {"electrons_per_atom": 5.4, "centre_eV": -2.57, "lower_mark_eV": -4.7, "upper_mark_eV": -1.2}}, "shares_within_0.3_eV_of_the_valence_band_top_percent": {"Br 4p": 69, "Au 5d": 28, "Pb 6p": 1, "the rest": 2}, "shares_within_0.3_eV_of_the_conduction_band_bottom_percent": {"Br 4p": 61, "Au 5d": 35, "Pb 6p": 1, "the rest": 3}, "shares_of_the_highest_filled_state_percent": {"Br 4p": 70, "Au 5d": 28, "Pb 6p": 1, "the rest": 2}, "shares_of_the_lowest_empty_state_percent": {"Br 4p": 59, "Au 5d": 35, "Pb 6p": 3, "the rest": 3}}, "structure": {"cell": {"a": 6.572, "b": 8.526, "c": 11.635, "beta": 124.27}, "sites": [["Pb", "4e", 0.2654, 0.1054, 0.7225], ["Au", "2a", 0, 0, 0], ["Br", "4e", 0.1257, 0.0365, 0.2501], ["Br", "4e", 0.2255, 0.6582, 0.0521], ["Br", "4e", 0.3884, 0.1599, 0.0575]], "relaxed_in": "r²SCAN+rVV10", "starting_structure": "a calculated one from the Alexandria database"}, "ground_state": {"method": "r²SCAN+rVV10", "program": "our DFT code", "energy_above_hull_meV_per_atom": 29, "magnetic_order": "antiferromagnetic", "kind_of_order_is_decided_in_this_method": false}, "notes_on_the_results": {"notes": ["Part of Pb 6p lies far down, among the s bands, which pull its lower mark down to −14.9 eV, and can pull its centre too, which comes out at −4.55 eV, so neither is given as a value.", "The remaining notes are on the crystal's structure and ground state.", "The crystal's relaxation moved far from the starting structure.", "The magnetic order is undecided, since the lowest states are too close to rank with confidence.", "The gap depends on the order: in r²SCAN+rVV10 and on the same k-points, another state, with a net moment of 1.0 μB per formula unit, has a gap that is 0.06 eV narrower.", "The ground state's band edges weren't searched for again with spin–orbit coupling, so its gap with that may be too wide."]}, "run_times": {"this_property": ["Our DFT code, r²SCAN+rVV10 single point with density of states (36 atoms, 45 k-points, 225-point k-mesh for the density of states, spin-polarised): 8.4 min on 16 vCPUs (Intel Xeon)."]}}